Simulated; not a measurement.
{"fragment": "CH2CH2OH", "formula": "C2H5O", "covered_by": "PF3*, 3 in the cell, or 3.0 a nm²", "face": "Rh(111)", "about": "Part of a network of reactions for the thermal atomic layer deposition of Rh on itself. The slab was cut from the crystal at rev-vdW-DF2's lattice (a = 3.811 Å), and is 6.6 Å thick, with its lowest 50% of atoms held. In rev-vdW-DF2's tests of this slab with Cl, CO and an adatom, a finer k-mesh than the energies' moved an energy of adsorption by up to 0.01 eV (0.6%), a wider cell (where the site was the same) by 0.04 eV (2.1%), and more held layers by 0.06 eV (3.0%), where the percentages are of those energies' mean size. The clean slab has no moment in rev-vdW-DF2, but r²SCAN+rVV10 has a magnetic state that is 3 meV an atom lower, which isn't used.", "method": "Plane-wave PAW DFT in our DFT code. rev-vdW-DF2 made the structures and vibrations, from starts that learned potentials proposed, and r²SCAN+rVV10, optB88-vdW and RPBE are single points on those structures. optB88-vdW is close kin to rev-vdW-DF2, so their agreement shows little. RPBE has no dispersion, so it binds large fragments too weakly, to the slab and to each other. A star marks what is adsorbed. Energies are electronic, with no zero-point energy unless they say so. PET-MAD ran with D3 dispersion. The slab is Rh64, with its lowest 32 atoms held, in a cell of 1.01 nm² by 22.5 Å, with a dipole correction. Its k-mesh is 2×2 shifted for structures and 3×3 shifted for energies, which are extrapolated from a Gaussian smearing of 0.2 eV. Each energy had a search for lower electronic states. rev-vdW-DF2's also tested for a magnet, and the other methods have spin only where it found one. In a bond or a structure the slab's atoms are marked (s) and the layer's (l), and z is from the slab's highest atom under the layer alone. Atoms count as bonded within 1.22 times the sum of their covalent radii plus 0.1 Å, and hollows of different stacking aren't told apart. Wavenumbers are with the slab held still, so by the reduced mass the stretch of a bond to one of its atoms is too low, by up to about half where that atom is much the lighter. The layer is held still too, so the stretch of a heavy atom's bond to one of its light atoms can be several times too low. The layer's copies are spectators, and whatever the equation names is added to them. Every structure has that same count, which stay whole on the slab but are arranged anew, and its energy is taken against the layer alone, as its own search arranged it, which needn't be the lowest way. What is added can squeeze the spectators into the rest of a small cell, which can cost more than on a wide face at this coverage. Only a metal atom that is added, bare or in a complex, may bond to spectators, and not if one of its ligands is their like. Any other bond to one counts as another species, and so as another step. Whether such a layer would form, or last at a process's temperature, isn't tested here.", "the_layer_alone_in_rev-vdW-DF2": {"copies_by_their_bonds": {"P to 1 Rh": 3}}, "known_errors": ["Against 9 binding energies of H, O and small molecules on Ru, Rh and Ir, derived from measurements, the mean absolute error was 0.33 eV (29% of the mean size) in rev-vdW-DF2, 0.49 (43%) in r²SCAN+rVV10, 0.33 (29%) in optB88-vdW and 0.29 (25%) in RPBE. In rev-vdW-DF2, all of them were too strong. RPBE's error is mostly that of NH₃ and two alkanes, which it binds too weakly or not at all. In rev-vdW-DF2, 7 differences between them of over 0.2 eV (0.61 on average) were 25% off, and 100% had the right sign. So rev-vdW-DF2 missed our pass mark (0.2 eV and 25%, with differences under 50% off and 85% right in sign). Trends between faces are barely tested. No measured case had a halogen, a precursor or a large ligand, or was on Mo or a compound.", "That check is of clean faces. Among spectators only two values were checked, water's binding among O on Ru and CO's barrier to burning among O on Rh (with 0.44 of a layer, against the measured 0.5), and the mean absolute error was 0.18 eV (20% of the mean size) in rev-vdW-DF2, 0.33 (37%) in r²SCAN+rVV10, 0.18 (21%) in optB88-vdW and 0.27 (30%) in RPBE. These are too few for a pass.", "A lower arrangement may exist. A fragment that is no step's reactant has seldom had such a start.", "Of 161 random states and tops on covered faces, a search twice as long from another seed found one lower by over 0.1 eV for 29 (18%), by 1.12 eV at most, and only a higher one for 25. It found one for 1 of the 2 that had none.", "In 14 random cases with no spin in the narrower cells, VASP's r²SCAN+rVV10 gave the saddles' heights over their two ends within 0.008 eV of this program's on average (1.0% of their mean size), and 0.04 eV at worst."], "search": "The learned potential PET-MAD relaxed 72 starts, and then 32 changes to the lowest. Some were set aside, as it broke up (6 starts). Another learned potential relaxed the lowest again. DFT relaxed 5 of the proposed structures.", "reaction": "2 CH4(g) + H2O(g) → CH2CH2OH* + 2.5 H2(g)", "its_energy_eV": {"covered": {"rev-vdW-DF2": 1.29, "r²SCAN+rVV10": 1.28, "optB88-vdW": 1.19, "RPBE": 2.72, "range": "1.53 eV, 94% of their mean size (0.10 eV without RPBE)", "signs": "agree"}, "clean": {"rev-vdW-DF2": 1.39, "r²SCAN+rVV10": 1.38, "optB88-vdW": 1.34, "RPBE": 2.63}}, "rise_from_the_clean_face_eV": {"rev-vdW-DF2": -0.1, "r²SCAN+rVV10": -0.1, "optB88-vdW": -0.15, "RPBE": 0.09, "range": "0.24 eV, 218% of their mean size (0.05 eV without RPBE)", "signs": "differ, but only by RPBE's"}, "in_rev-vdW-DF2": {"bonded": "C to 1 Rh; O to 1 Rh", "bonded_on_the_clean_face": "C to 1 Rh; O to 1 Rh", "bonds_to_the_slab_Å": {"C1–Rh(s)": [2.1], "O7–Rh(s)": [2.22]}, "own_bonds_Å": {"C1–H2": 1.1, "C1–H3": 1.1, "C1–C4": 1.51, "C4–H5": 1.1, "C4–H6": 1.11, "C4–O7": 1.46, "O7–H8": 0.98}, "bader_charge_e": -0.04, "bader_charges_e": {"C1": -0.12, "H2": 0.03, "H3": 0.01, "C4": 0.43, "H5": 0.04, "H6": 0.03, "O7": -1.03, "H8": 0.58}, "work_function_eV": {"the_layer_alone": 5.61, "with_it": 5.12}, "wavenumbers_cm-1": "86 123 127 228 266 400 463 551 654 846 885 997 1064 1066 1201 1295 1340 1381 1418 2898 2912 2961 2975 3552", "to_the_nearest_spectators_Å": ["H8–F(l) 2.19", "H5–F(l) 2.56", "O7–P(l) 3.18"], "structure_Å": "C1 0.00 0.00 2.02; H2 0.05 -1.04 2.37; H3 -0.99 0.41 2.30; C4 1.12 0.80 2.63; H5 2.11 0.35 2.43; H6 1.00 0.90 3.72; O7 1.22 2.16 2.09; H8 0.40 2.64 2.31; Rh(s) 0.09 -0.06 -0.08; Rh(s) 1.44 2.28 -0.12; F(l) -1.44 3.67 2.89; F(l) 4.57 0.73 3.00; P(l) 2.93 4.84 2.13"}, "run_times": ["a search for a fragment's layers with the learned potential PET-MAD (96 atoms): 1,648 s on 16 vCPUs (AMD EPYC).", "anneals by molecular dynamics, and relaxations with a learned potential, and not DFT (76 atoms): 96 s on one shared H100.", "relaxations with a learned potential, and not DFT, 2 runs (76 to 84 atoms): 1 to 4 s each on one shared H100.", "rev-vdW-DF2 relaxation of a slab in our DFT code, 9 runs (76 to 84 atoms): 60 to 336 s each on 16 vCPUs (AMD EPYC, Intel Xeon).", "rev-vdW-DF2 single point on a slab in our DFT code, with a search for lower electronic states, 3 runs (76 to 84 atoms): 48 to 285 s each on 16 vCPUs (AMD EPYC, Intel Xeon).", "a search for a fragment's poses with the learned potential PET-MAD (72 atoms): 469 s on 16 vCPUs (AMD EPYC).", "a search for a fragment's poses among spectators with the learned potential PET-MAD (84 atoms): 468 s on 16 vCPUs (Intel Xeon).", "r²SCAN+rVV10 single point on a slab in our DFT code, with a search for lower electronic states, 2 runs (76 to 84 atoms): 117 to 238 s each on 16 vCPUs (AMD EPYC).", "optB88-vdW single point on a slab in our DFT code, with a search for lower electronic states, 2 runs (76 to 84 atoms): 39 to 119 s each on 16 vCPUs (AMD EPYC, Intel Xeon).", "RPBE single point on a slab in our DFT code, with a search for lower electronic states, 2 runs (76 to 84 atoms): 44 to 62 s each on 16 vCPUs (AMD EPYC, Intel Xeon).", "rev-vdW-DF2 force constants of an adsorbate by finite differences in our DFT code, 2 runs (84 atoms): 372 to 757 s each on 16 vCPUs (AMD EPYC)."]}